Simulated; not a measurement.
{"formula": "CoNi12Sb3", "space_group": "P4/mmm", "property": "electric field gradients and quadrupole couplings", "method": {"name": "r²SCAN", "program": "our DFT code", "known_error": "These runs use our DFT code's usual PAW data, as the ground state did."}, "notes": ["The gradients are for atoms at rest. Vzz is the tensor's principal value of largest size. A coupling is the size of eQVzz/h, for the isotope's tabulated quadrupole moment Q (Stone, IAEA, INDC(NDS)-0833, 2021). A site's number counts its element's sites in the structure's order.", "Spin–orbit coupling is left out, which can move the gradients at and beside Sb. In our tests it moved some heavy elements' by next to nothing, and Bi's in Bi₂Se₃ by over half.", "The gradients are those of the magnetic state, whose order, uneven filling of the orbitals or slight distortion can give a site a gradient or an asymmetry that the structure's symmetry forbids. Where it makes a site's atoms differ, the largest is given. An NQR line leaves out the hyperfine field of that order, which would split it.", "The remaining notes are on the crystal's structure and ground state.", "r²SCAN puts the magnetic metals Cr, Fe and Co too low in energy beside many of their compounds, so one that has been made can seem unstable, most of all where that element is among its competing phases.", "r²SCAN can give a metal moments that are too large, or that the real one lacks, and can choose the wrong order."], "caution": "Some of these results are doubtful; see the notes after them.", "values": {"sites": {"Co": {"Vzz_1e21_V_per_m2": -1.54, "asymmetry": 0.0, "isotope": "59Co", "quadrupole_coupling_size_MHz": 15.7, "highest_NQR_line_MHz": 3.35}, "Ni1": {"Vzz_1e21_V_per_m2": -1.41, "asymmetry": 0.0, "isotope": "61Ni", "quadrupole_coupling_size_MHz": 5.54, "highest_NQR_line_MHz": 2.77}, "Ni2": {"Vzz_1e21_V_per_m2": -5.56, "asymmetry": 0.0, "isotope": "61Ni", "quadrupole_coupling_size_MHz": 21.8, "highest_NQR_line_MHz": 10.9}, "Ni3": {"Vzz_1e21_V_per_m2": -5.55, "asymmetry": 0.0, "isotope": "61Ni", "quadrupole_coupling_size_MHz": 21.7, "highest_NQR_line_MHz": 10.9}, "Ni4": {"Vzz_1e21_V_per_m2": -2.53, "asymmetry": 0.15, "isotope": "61Ni", "quadrupole_coupling_size_MHz": 9.91, "highest_NQR_line_MHz": 4.97}, "Ni5": {"Vzz_1e21_V_per_m2": -5.63, "asymmetry": 0.03, "isotope": "61Ni", "quadrupole_coupling_size_MHz": 22.1, "highest_NQR_line_MHz": 11.0}, "Sb1": {"Vzz_1e21_V_per_m2": 0.77, "asymmetry": 0.0, "Vzz_axis": "along c", "isotope": "121Sb", "quadrupole_coupling_size_MHz": 10.1, "highest_NQR_line_MHz": 3.03}, "Sb2": {"Vzz_1e21_V_per_m2": 1.73, "asymmetry": 0.0, "Vzz_axis": "along c", "isotope": "121Sb", "quadrupole_coupling_size_MHz": 22.8, "highest_NQR_line_MHz": 6.83}}}, "structure": {"cell": {"a": 3.668, "c": 14.397}, "sites": [["Co", "1a", 0, 0, 0], ["Ni", "1c", 0.5, 0.5, 0], ["Ni", "1d", 0.5, 0.5, 0.5], ["Ni", "2h", 0.5, 0.5, 0.2463], ["Ni", "4i", 0, 0.5, 0.1136], ["Ni", "4i", 0, 0.5, 0.3717], ["Sb", "1b", 0, 0, 0.5], ["Sb", "2g", 0, 0, 0.2399]], "relaxed_in": "r²SCAN", "starting_structure": "a calculated one from the Alexandria database"}, "ground_state": {"method": "r²SCAN", "program": "our DFT code", "energy_above_hull_meV_per_atom": 48, "magnetic_order": "ferromagnetic", "kind_of_order_is_decided_in_this_method": false}, "notes_on_the_results": {"notes": ["The gradient at Ni1, Ni2, Ni3, Ni4 and Ni5 is less sure than the known error says. In our repeats of gradients over 0.3 × 10²¹ V/m² that passed our other checks, our DFT code's and VASP's sizes differed by over a quarter at 17 of 48 sites of Ni, against 4% of the sites of most other elements.", "At Co, Ni1, Ni2, Ni3, Ni4 and Ni5, a coarser mesh of k-points may change the gradient by up to a quarter, or by 0.04 × 10²¹ V/m² where it is small.", "The remaining notes are on the crystal's structure and ground state.", "The magnetic order is undecided, since the lowest states are too close to rank with confidence."]}, "run_times": {"this_property": ["Our DFT code, r²SCAN single point with electric field gradients (16 atoms, 972 k-points, spin-polarised): 49 s on 16 vCPUs (AMD EPYC).", "Our DFT code, r²SCAN single point with electric field gradients on a coarser k-mesh as a check (16 atoms, 484 k-points, spin-polarised): 5.3 min on 4 vCPUs (Intel Xeon).", "Together these used 34 vCPU-minutes."]}}